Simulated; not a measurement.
{"formula": "CsTmZnS3", "space_group": "Cmcm", "property": "relaxed structure and formation energy", "method": {"name": "r²SCAN+rVV10", "program": "our DFT code"}, "notes": ["A learned potential took the relaxation's first steps, and DFT finished it. No distortion of lower symmetry was looked for, except any that an order of spins or orbitals brings, so the crystal may be unstable against one.", "The hull is built from a list of measured and predicted phases of these elements, in the same method. Most of those were relaxed by a learned potential and then loosely by DFT, which in a few left the potential's cell as it was.", "A label such as S1 counts that element's sites, in the structure's order.", "The formation energy is relative to bcc Cs, hcp Tm (taken without spin, though weak 5d moments would lower that metal by about 25 meV per atom in r²SCAN with 4f frozen), hcp Zn and orthorhombic S₈.", "Tm is calculated as trivalent, with its 4f electrons held in the core, so their moment and levels are left out. Its PAW file is pslibrary's, regenerated with an added f projector that was set by agreement with VASP.", "Holding 4f in the core leaves false steps in formation energy from one lanthanide to the next. The energy above the hull mostly cancels these steps. A frozen 4f shell overstates the lanthanides' contraction. In our r²SCAN tests against measured cells, insulators' volumes were typically 2% too large with Pr or Nd and 1 to 2% too small with Dy to Tm, against 0.5% too large with Y, La or Lu. Tm's empty 4f level may really lie below the conduction band, and narrow the gap.", "The gap in r²SCAN+rVV10 is usually too narrow, unless a real 4f level lies inside it."], "values": {"formation_energy_eV_per_atom": -1.801, "energy_above_hull_meV_per_atom": 0, "band_gap_eV": 3.06, "gap_is_direct": false, "least_direct_gap_eV": 3.13, "density_g_per_cm3": 4.93, "volume_Å3_per_atom": 26.02, "magnetic_order_without_4f_moments": "none", "dimensions_of_bonding": 3, "is_polar": false, "nearest_neighbours_Å": {"Zn–S": 2.3, "Tm–S": 2.7, "Cs–S": 3.5}, "neighbours": {"Cs": "8 S (2 at 3.50, 4 at 3.59 and 2 at 3.71 Å)", "Tm": "6 S at 2.70 Å [TmS₆ octahedron, angles 86 to 94°]", "Zn": "4 S (2 at 2.30 and 2 at 2.41 Å) [ZnS₄ tetrahedron, angles 106 to 121°]", "S1": "2 Zn at 2.41 Å (109° apart), 2 Tm at 2.70 Å and 2 Cs at 3.50 Å", "S2": "1 Zn at 2.30 Å, 2 Tm at 2.70 Å and 3 Cs (2 at 3.59 and 1 at 3.71 Å)"}, "shortest_distances_of_other_pairs_Å": {"Tm–Zn": 3.32, "Cs–Zn": 3.89, "Cs–Cs": 3.94, "Tm–Tm": 3.94, "Zn–Zn": 3.94}, "lowest_mixture_of_other_formulas": [{"formula": "CsTmS2", "space_group": "P6_3/mmc", "share_of_atoms": 0.667, "formation_energy_eV_per_atom": -2.178, "structure_is_from": "the Materials Project"}, {"formula": "ZnS", "space_group": "F-43m", "share_of_atoms": 0.333, "formation_energy_eV_per_atom": -0.973, "structure_is_from": "the Materials Project"}], "energy_above_that_mixture_meV_per_atom": -25}, "structure": {"cell": {"a": 3.938, "b": 15.282, "c": 10.377}, "sites": [["Cs", "4c", 0, 0.2609, 0.25], ["Tm", "4a", 0, 0, 0], ["Zn", "4c", 0, 0.5413, 0.25], ["S", "4c", 0, 0.95, 0.25], ["S", "8f", 0, 0.3852, 0.5571]], "relaxed_in": "r²SCAN+rVV10", "before_relaxation": {"source": "a calculated one from the Alexandria database", "space_group": "Cmcm", "cell": {"a": 3.989, "b": 15.684, "c": 10.496}, "sites": [["Cs", "4c", 0, 0.2592, 0.25], ["Tm", "4a", 0, 0, 0], ["Zn", "4c", 0, 0.5385, 0.25], ["S", "4c", 0, 0.9488, 0.25], ["S", "8f", 0, 0.3882, 0.5582]]}}, "notes_on_the_results": {"notes": ["Through its 6 S, Tm shares edges with 2 Tm and 4 Zn, and corners with 2 Tm (Tm–S–Tm 147°). Through its 4 S, Zn shares edges with 4 Tm, and corners with 2 Zn (Zn–S–Zn 109°). That count leaves out Cs.", "No other structure of this formula was found to lie lower.", "No moments survive from a start with parallel spins.", "The band gap is indirect, from Γ to the zone-boundary point k = (0, 1, 0). The least direct gap lies at the zone-boundary point k = (0, 1, 0). Here k is in the reciprocal axes of the conventional cell."], "on_the_method": {"known_error": "On compounds with a large volume per atom in our tests, it missed measured formation enthalpies by 0.06 eV per atom and volumes by 1.7% on average. Its competing phases and elements may have used any of our builds. Put on one zero, their energies agreed within 0.13 meV per atom in nine of ten, but about one magnetic run in fifty ended in another state."}}, "run_times": {"relaxation_and_ground_state": ["The learned potential PET-OMat, first guess at the structure, which DFT may not use (12 atoms): 7 s on 4 vCPUs (Intel Xeon).", "Our DFT code, r²SCAN+rVV10 single point, 2 runs (12 atoms): 18 s (120 k-points) and 19 s (48 k-points, spin-polarised) on 4 vCPUs (Intel Xeon).", "Our DFT code, r²SCAN+rVV10 relaxation (12 atoms, 48 k-points, 5 steps): 11 s on 16 vCPUs (Intel Xeon).", "Our DFT code, r²SCAN+rVV10 single point with band energies (12 atoms, 48 k-points, bands at 66 k-points): 10 s on 16 vCPUs (Intel Xeon).", "Our DFT code, r²SCAN+rVV10 single point with band energies (12 atoms, 48 k-points, bands at 18 k-points): 13 s on 4 vCPUs (Intel Xeon).", "Together these used 9.4 vCPU-minutes."]}}